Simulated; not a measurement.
{"formula": "Fe2Pd3Pt3", "space_group": "Pmmm", "property": "magnetocrystalline anisotropy and orbital moments", "method": {"name": "r²SCAN with spin–orbit coupling, in the projected form, by second variation, summed by tetrahedra", "program": "dft", "known_error": "On 20 ferromagnetic metals in our tests, given their measured structures and orders, it had the measured easy direction for 16 and the anisotropy constant within a factor of two for 10, but another order can reverse its sign. r²SCAN has no unique form for spins that can tilt. On 60 random magnets with small cells, in the DFT code but with smearing, older PAW data and coarser k-meshes, the spin–orbit part in its multicollinear form, which we trust less, differed from the projected form's by a median of 21%, and had the other sign for 6. In the projected form, second variation came within 10% of self-consistent runs for 56 of the 58 of those that had both."}, "notes": ["The anisotropy field is 2K/M, the magnetic hardness is √(K/μ₀M²), and the bound on the energy product is for a coercivity as large as that field.", "The anisotropy is for 0 K, and includes the dipolar energy. We haven't tested the orbital moments against measurements.", "An element's sites are numbered as they come in the structure.", "The remaining notes are on the crystal's structure and ground state.", "r²SCAN puts the magnetic metals Cr, Fe and Co too low in energy beside many of their compounds, so one that has been made can seem unstable, most of all where that element is among its competing phases.", "r²SCAN can give a metal moments that are too large, or that the real one lacks, and can choose the wrong order."], "caution": "Some of these results are doubtful; see the notes after them.", "structure": {"cell": {"a": 3.866, "b": 3.905, "c": 7.706}, "sites": [["Fe", "2q", 0, 0, 0.2502], ["Pd", "1e", 0, 0.5, 0], ["Pd", "2t", 0.5, 0.5, 0.249], ["Pt", "1b", 0.5, 0, 0], ["Pt", "1d", 0.5, 0, 0.5], ["Pt", "1g", 0, 0.5, 0.5]], "relaxed_in": "r²SCAN", "starting_structure": "a calculated one from the Alexandria database"}, "values": {"anisotropy_constant_MJ_per_m3": 0.74, "anisotropy_energy_meV_per_magnetic_atom": 0.27, "easy_axis": "c", "hard_axis": "a", "direction_is_clear_of_the_k_point_error": true, "anisotropy_field_T": 2.0, "magnetic_hardness_parameter": 1.03, "bound_on_the_energy_product_kJ_per_m3": 176, "spin_magnetisation_T": 0.94, "orbital_moments_μB": {"spins along c": {"Fe": 0.072, "Pd1": 0.006, "Pd2": 0.025, "Pt1": 0.138, "Pt2": 0.092, "Pt3": 0.091}, "spins along b": {"Fe": 0.086, "Pd1": 0.029, "Pd2": 0.014, "Pt1": 0.124, "Pt2": 0.099, "Pt3": 0.124}}}, "ground_state": {"method": "r²SCAN", "program": "dft", "energy_above_hull_meV_per_atom": 5, "magnetic_order": "ferromagnetic", "kind_of_order_is_decided_in_this_method": false}, "notes_on_the_results": {"notes": ["Spin–orbit coupling is added to the collinear state by second variation. In r²SCAN the spin moments within atomic spheres are Fe 3.57, Pd1 0.41, Pd2 0.42, Pt1 0.47, Pt2 0.42, Pt3 0.43 μB. The magnetic atoms are taken to be those of Fe.", "The easiest direction is c. Spins along b cost 0.270 meV per magnetic atom more, and along a, the hardest, 0.568. The barrier between the first two is K = 0.74 MJ/m³, to within about 0.14 from the k-points and how they are summed.", "In meV per magnetic atom, the energy along b less that along c is made of +0.368 from spin–orbit coupling in second variation with smearing, −0.101 from removing the smearing and +0.003 from the dipolar fields between the atoms (without a sample's shape). Half the change in each element's spin–orbit energy is Fe −0.507, Pd +0.067, Pt +0.919. That splits what two elements cause together equally between them, and would add up to the first part if second order were exact.", "Orbital moments are means over a site's atoms, projected on orthogonalised (Löwdin) atomic orbitals, in second variation, and positive where parallel to the atom's spin.", "The elements' parts nearly cancel, so second variation may be far off a self-consistent result.", "The dipolar part is summed over the spin density of the run without spin–orbit coupling. It leaves out each atom's field on itself, taking an atom to be all the points that lie nearest to it.", "In its projected form, r²SCAN sees the spin density only along the direction that is being tested, so a tilt of the spins away from that direction has no exchange field.", "The finest k-mesh has 13,230 points. The directions' energies are summed on it by tetrahedra, which have no smearing but converge more slowly with the k-mesh. The density, the spin and orbital moments and the elements' shares have a Gaussian smearing of 0.1 eV. The PAW data and the cutoff, of 627 eV, are the defaults of the DFT code.", "The remaining notes are on the crystal's structure and ground state.", "The magnetic order is undecided, since the lowest states are too close to rank with confidence."]}, "run_times": {"this_property": ["r²SCAN single point (8 atoms, 490 k-points, spin-polarised): 44 s on 8 vCPUs (Intel Xeon).", "NumPy and SciPy, dipolar sum over the spin density: 3 s on 8 vCPUs (Intel Xeon).", "r²SCAN single point with force-theorem magnetic anisotropy, continued from the converged state, 2 runs (8 atoms, 490 k-points, spin-polarised): 6.9 min (3,920-point k-mesh for the non-self-consistent bands) and 17 min (13,230-point k-mesh for the non-self-consistent bands) on 8 vCPUs (Intel Xeon).", "Together these used 3.3 vCPU-hours."]}}